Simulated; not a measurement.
{"formula": "Mn5ON4", "space_group": "Immm", "property": "magnetic moments under pressure", "method": {"name": "r²SCAN, from cells of slightly less and more volume with the shape and atoms relaxed, at 0 K", "program": "dft", "known_error": "In our tests of r²SCAN on three strongly magnetic metals, the net moment's fall with pressure was within 12% of the measured one in two of them, but three times too small in YFe₂, and in 29 crystals whose d ln m/d ln V was 1 or more, another meta-GGA found no magnetic order in half, and typically differed by a factor of two in the rest."}, "notes": ["r²SCAN can give V, Cr or Mn moments that are too large, or that the real metal lacks, and may then make it far too soft. In one test, on ten metals in which a third or more of the atoms were of those elements and had at least 1 μB, three bulk moduli were 24 to 43% below the measured ones, and the rest within 18%.", "The remaining notes are on the crystal's structure and ground state.", "r²SCAN can give a metal moments that are too large, or that the real one lacks, and can choose the wrong order.", "r²SCAN's large moments on Mn made several metals' volumes over 5% too large in our tests."], "caution": "The crystal's structure or ground state is in some doubt; see the notes after the results.", "values": {"log_moment_slope_with_log_volume": 0.65, "hydrostatic_bulk_modulus_GPa": 177}, "structure": {"cell": {"a": 2.98, "b": 4.256, "c": 14.968}, "sites": [["Mn", "2a", 0, 0, 0], ["Mn", "4i", 0, 0, 0.199], ["Mn", "4i", 0, 0, 0.3925], ["O", "2d", 0.5, 0, 0.5], ["N", "4j", 0.5, 0, 0.1016], ["N", "4j", 0.5, 0, 0.2968]], "relaxed_in": "r²SCAN", "starting_structure": "a guess, made by putting other elements into another crystal's structure, and relaxing or resizing it with learned potentials"}, "ground_state": {"method": "r²SCAN", "program": "dft", "energy_above_hull_meV_per_atom": 25, "magnetic_order": "antiferromagnetic"}, "notes_on_the_results": {"notes": ["With 2% less and more volume (steps of 0.02 in ln V), and the shape and atoms relaxed, in the same magnetic order, the pressure changes by +3.74 and −3.36 GPa, which is a bulk modulus of 177 GPa. Each 1% of volume changes a by 0.31%, b by 0.37% and c by 0.31%.", "The integral of the spin density's size, which is 2.03 μB per atom, changes by −1.31% when squeezed and by +1.31% when stretched, so d ln m/d ln V is 0.65.", "The remaining notes are on the crystal's structure and ground state.", "In its magnetic order, a distortion strains the crystal by up to 0.6% and shifts atoms by up to 0.02 Å, which is averaged out in the structure that is given."]}, "run_times": {"this_property": ["r²SCAN relaxation in a fixed cell, 7 runs (20 atoms, 540 k-points, spin-polarised): from 33 s (3 steps) to 69 s (5 steps) on 16 vCPUs (AMD EPYC), summing to 5.3 min."]}}